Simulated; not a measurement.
{"kind": "the pinning of a ferroelectric domain wall by a point defect", "material": "HfO₂", "phase": "the polar orthorhombic phase (Pca2₁), with its long axis a, its polar and spacer layers of oxygen stacked along b, and its polar axis c. Its non-polar parent is taken as the cubic fluorite", "condition": "a bulk crystal strained across its polar axis, by −2% in both directions, with c relaxed, as in a film", "wall": "180° wall on (010), with the tetragonal pattern reversed and the polar layers in register, which is locally Pbca", "domains": "B is A under the operation (a,b,−c) about a cation's site of the cubic fluorite. The tetragonal pattern is the oxygen columns' alternating shift along a.", "route": "As the wall moves, the threefold oxygens pass through the cations' plane, into the next tetrahedron along c. A layer that is half switched shears towards the monoclinic phase, and isn't counted as a form of this wall.", "defect": "Al in place of Hf, with a charge of −1", "site": "at (0, 0, 0) of the non-polar parent's cell", "method": "Plane-wave PAW DFT at 0 K, with no applied field and no zero-point energy, in our DFT code, whose builds are named with the runs below. The main method is r²SCAN+rVV10, on whose forces the structures were relaxed. The periodic cell has 168 sites and two walls, and is 34 Å long. Its vectors are held at the clean cell's, midway through a step. The defect repeats every 7.2 Å along the wall, one to 52 Å², and every energy is for that area. A uniform background balances its charge, with no correction. Its images make a charged sheet, whose field can attract a wall that is more polarisable than a domain. One wall was put at 4 places, 4.9 Å apart. At each, the defect began on its own site, wherever the switching had carried that, and its diffusion wasn't searched. Deep in a domain the defect lies 11.1 Å or more from either wall. Each time DFT relaxed it, the learned potential PET-MAD then relaxed 11 shaken copies, and DFT tried the lowest other forms that it found, and those from the wall's other places, if any. PET-MAD also relaxed up to 8 starts each time with one nearby oxygen moved by about 1 Å. DFT tried up to three low forms from those, and any like forms from the other places, short of a hop, which lowered none of the structures. A wall's stated distance leaves out any slide or lean of under a fifth of a step. At its lowest place, the host's moves and any empty site count from a clean cell whose wall lies only about there, which can shift them by 0.1 Å or more. A climbing elastic band joins each place to the next. It began on the clean wall's path, and on another too where PET-MAD found a lower one from other orders of the moving rows. The values in r²SCAN, PBEsol, LDA and HSE06 are single points on the main method's structures, stretched to each one's own lattice, which tend to agree better than separate relaxations would. Our DFT code's energies are on a shifted 2×2×1 k-mesh, at a cutoff of 540 eV (510 in HSE06). Its search for lower electronic states was on for each of those points, which were closed shells, without spin.", "numerical_checks": "For 55 cases in AlN, GaN and ZnO, a cell of 1.5 or 2 times the area, with longer columns, changed 54 bindings by 0.012 eV on average (7% of their mean size, and 0.15 eV at most, though some under 0.04 eV rose by half or more), and one by 0.22 eV, or 46% (GaN's N vacancy with a charge of +3, which took another form in the wider cell). But the barrier through the defect, less the clean wall's, fell in 46 of the 47 that have one, on average by about 100% of its mean size, and in nine enough to change its sign. For three defects in PbTiO₃, at 2.25 times the area, those two changes were 27% and 87%. For six at HfO₂'s Pbca wall, at twice the area, they were 7% and 104%, and for a charged vacancy the second changed sign. At another of HfO₂'s (010) walls three bindings fell by 8 to 38%, most for a charged vacancy that had held the wall partway through a step. So barriers, and such bindings, hold only for the cell that is named. Other walls of fluorites, and the niobates, hadn't been compared so. In 16 cases VASP's bindings on the same structures differed by 4% on average. Three times as many shaken copies changed none of 15 defects in AlN, HfO₂ and PbTiO₃ by over 1 meV, but shakes can miss a lower form altogether. Only fluorites can have had such starts, and the method says if they did. ", "series": ["The 180° wall on (010), with the tetragonal pattern reversed and the polar layers in register, which is locally Pbca, moving so that the threefold oxygens pass through the cations' plane, into the next tetrahedron along c, in HfO₂, a bulk crystal strained across its polar axis, by −2% in both directions, with c relaxed, as in a film, with a defect at (0, 0, 0) of the non-polar parent's cell, in a supercell of 168 sites, changing the defect", "The 180° wall on (010), with the tetragonal pattern reversed and the polar layers in register, which is locally Pbca, moving so that the threefold oxygens pass through the cations' plane, into the next tetrahedron along c, in HfO₂, with Al in place of Hf, with a charge of −1, at (0, 0, 0) of the non-polar parent's cell, changing the biaxial strain"], "lab_check": "No measured wall energy, barrier or binding energy was found for HfO₂ or ZrO₂, so these values are unchecked. Of the first twelve 180° walls calculated in Hf₀.₅Zr₀.₅O₂, the main method's lowest is the one that is locally Pbca, which is the one that has been imaged (PMC8814215). That is a weak test, since earlier calculations agree. A preprint's line scans find more La at two of HfO₂'s walls than in the domains (arXiv:2603.15041), and our mark, set beforehand, was that La paired with a vacancy binds by over 0.05 eV at more than half of the walls. It does so at four of the six that were calculated, one of them by only 0.07 eV, and the other two give no binding, since the vacancy hops. That too is weak, as it tests only a sign, and our rule for telling a hop was settled after those runs.", "frame": "The wall lies in the xy plane, with the domain A above it and B below, and a step moves it upwards, so that B grows. From the non-polar parent, A's cations are shifted against its anions towards +x, and B's towards −x, and at a 90° wall both towards +z as well. A row is a line of atoms along x.", "meanings": "The binding energy is how far the lowest of the wall's places lies below the defect deep in the domain that it prefers. It's about zero or negative for a defect that repels the wall. The highest climb is the largest rise from any place to a later one as the wall passes, where steps beyond those calculated are taken to have the clean barrier.", "binding_energy_eV": {"r²SCAN+rVV10": 0.019, "r²SCAN": 0.02, "PBEsol": 0.018, "LDA": 0.017, "HSE06": 0.021}, "energy_deep_in_B_less_that_deep_in_A_eV": {"r²SCAN+rVV10": 0.0, "r²SCAN": 0.0, "PBEsol": 0.0, "LDA": 0.0, "HSE06": 0.0}, "clean_wall's_barrier_eV": {"r²SCAN+rVV10": 0.739, "r²SCAN": 0.758, "PBEsol": 0.724, "LDA": 0.775, "HSE06": 0.831}, "barrier_of_the_step_through_the_defect_upwards_and_downwards_eV": {"r²SCAN+rVV10": [0.81, 0.591], "r²SCAN": [0.834, 0.6], "PBEsol": [0.757, 0.585], "LDA": [0.769, 0.613], "HSE06": [0.889, 0.653]}, "highest_climb_to_pass_the_defect_upwards_and_downwards_eV": {"r²SCAN+rVV10": [0.963, 0.954], "r²SCAN": [1.001, 0.991], "PBEsol": [0.907, 0.899], "LDA": [0.935, 0.928], "HSE06": [1.08, 1.069]}, "agreement": "The methods agree on the sign of the defect's binding energy to the wall, and span 19% of the largest value. The methods agree on the sign of the barrier of the step through the defect, as the mean of its two directions, less the clean wall's, and span 54% of the largest value. The methods agree on the sign of the highest climb to pass the defect, in the harder direction, less the clean wall's barrier, and span 36% of the largest value.", "as_the_wall_passes": {"states": ["defect deep in A", "wall 8.6 Å below the defect", "top of band 1", "wall 3.7 Å below the defect", "top of band 2", "wall 1.2 Å above the defect", "top of band 3", "wall 6.1 Å above the defect", "defect deep in B"], "energies_eV": {"r²SCAN+rVV10": [0.0, -0.004, 0.814, -0.019, 0.791, 0.2, 0.945, -0.01, 0.0], "r²SCAN": [0.0, -0.004, 0.835, -0.02, 0.814, 0.214, 0.981, -0.01, 0.0], "PBEsol": [0.0, -0.004, 0.795, -0.018, 0.739, 0.154, 0.889, -0.01, 0.0], "LDA": [0.0, -0.004, 0.845, -0.017, 0.751, 0.138, 0.918, -0.01, 0.0], "HSE06": [0.0, -0.004, 0.912, -0.021, 0.868, 0.215, 1.058, -0.01, 0.0]}}, "in_r²SCAN+rVV10": {"clean_wall_energy_mJ_per_m2": -79, "single_domain": {"lattice_Å": {"a": 5.127, "b": 4.917, "c": 5.111}, "tensile_stress_GPa": {"a": -11.0, "b": -10.3, "c": 0.0}, "change_of_polarisation_as_the_wall_passes_by_Berry_phases_µC_per_cm2": 133.8}, "deep_in_A": {"Al in place of Hf": {"distances_to_the_nearest_counter_ions_Å": [1.84, 1.85, 1.92, 1.94, 1.99, 2.58, 2.68, 3.15], "Bader_charge": 2.59}, "furthest_move_of_a_host_atom": "O, by 0.24 Å"}, "deep_in_B": {"Al in place of Hf": {"distances_to_the_nearest_counter_ions_Å": [1.84, 1.85, 1.92, 1.94, 1.99, 2.58, 2.68, 3.15], "Bader_charge": 2.59}, "furthest_move_of_a_host_atom": "O, by 0.24 Å"}, "at_the_lowest_of_the_wall's_places": {"Al in place of Hf": {"distances_to_the_nearest_counter_ions_Å": [1.84, 1.86, 1.92, 1.93, 1.98, 2.6, 2.7, 3.17], "Bader_charge": 2.59}, "furthest_move_of_a_host_atom": "O, by 0.24 Å"}}, "from_the_last_filled_level_to_the_first_empty_one_on_the_k-mesh_deep_in_A_deep_in_B_and_at_the_lowest_place_eV": {"about": "The charged sheet bends the bands across this cell, which can narrow these by 1 eV or more, and in a squat cell its images can widen them. So they're neither the crystal's gap nor a lone defect's level.", "r²SCAN+rVV10": [4.54, 4.54, 4.6], "HSE06": [5.64, 5.64, 5.7], "with_the_walls_and_no_defect": {"r²SCAN+rVV10": 5.1, "HSE06": 6.25}}, "structure_in_r²SCAN+rVV10": {"about": "The atoms within 3.9 Å of the defect at the lowest of the wall's places, in Å from it.", "atoms": ["Al 0.000 0.000 0.000", "O 0.842 -0.852 -1.396", "O -1.664 0.386 -0.730", "O 0.865 1.590 -0.625", "O -0.829 -1.432 1.002", "O -0.813 1.042 1.477", "O 1.721 -1.563 1.155", "O 1.761 1.121 1.713", "Hf -2.188 2.183 0.260", "O -1.695 -2.198 -1.537", "Hf -2.109 -0.401 2.413", "Hf -2.304 -0.425 -2.430", "Hf 0.271 2.479 -2.340", "Hf 0.254 -2.593 -2.342", "Hf 0.409 2.491 2.433", "Hf 0.415 -2.560 2.409", "O -0.972 0.988 -3.296", "Hf 2.892 2.115 0.261", "O 0.979 -3.428 -0.686", "O 3.555 0.394 -0.685", "Hf 2.791 -0.400 -2.341", "O 1.066 -0.864 3.438", "O -1.645 2.955 -1.507", "Hf -2.219 -3.012 0.261", "O 1.578 1.099 -3.281", "Hf 2.922 -0.392 2.422", "O -3.425 -1.515 1.080"]}, "run_times": ["r²SCAN+rVV10 relaxation of the unit cell in our DFT code, with starts or steps proposed by the learned potential PET-MAD, and its Berry phases, 2 runs (12 atoms): 73 to 84 s each on 8 vCPUs (AMD EPYC).", "r²SCAN+rVV10 relaxations and elastic bands of a clean wall in our DFT code, with starts or steps proposed by the learned potential PET-MAD and a rough term for long-range fields (84 atoms): 1,574 s on 16 vCPUs (Intel Xeon).", "r²SCAN+rVV10 single points in our DFT code, with a search for lower electronic states, 3 runs (84 to 168 atoms): 430 to 1,748 s each on 16 vCPUs (AMD EPYC, Intel Xeon).", "r²SCAN+rVV10 relaxations and elastic bands of the clean wall in the defect's cell, in our DFT code, with starts or steps proposed by the learned potential PET-MAD (168 atoms): 6,698 s on 16 vCPUs (Intel Xeon).", "r²SCAN+rVV10 relaxations of the defect with the wall at one place, in our DFT code, with starts or steps proposed by the learned potential PET-MAD, 6 runs (168 atoms): 170 to 514 s each on 16 vCPUs (AMD EPYC, Intel Xeon).", "r²SCAN+rVV10 relaxations in our DFT code, where the defect's forms at the wall's places differed, from each other's: 6 s on 16 vCPUs (AMD EPYC).", "a search by the learned potential PET-MAD for forms of the defect with one anion moved far, and r²SCAN+rVV10 relaxations in our DFT code of any low ones, 6 runs: 73 to 210 s each on 16 vCPUs (Intel Xeon).", "r²SCAN+rVV10 elastic bands of one step of the wall, in our DFT code, with starts or steps proposed by the learned potential PET-MAD, 3 runs (168 atoms): 1,323 to 2,896 s each on 16 vCPUs (Intel Xeon).", "r²SCAN relaxation of the unit cell in our DFT code, with starts or steps proposed by the learned potential PET-MAD, and its Berry phases, 2 runs (12 atoms): 61 to 83 s each on 8 vCPUs (AMD EPYC).", "r²SCAN single points in our DFT code, with a search for lower electronic states, 2 runs (168 atoms): 668 to 1,277 s each on 16 vCPUs (AMD EPYC).", "PBEsol relaxation of the unit cell in our DFT code, with starts or steps proposed by the learned potential PET-MAD, and its Berry phases, 2 runs (12 atoms): 63 to 74 s each on 8 vCPUs (AMD EPYC).", "PBEsol single points in our DFT code, with a search for lower electronic states, 2 runs (168 atoms): 288 to 1,046 s each on 16 vCPUs (Intel Xeon).", "LDA relaxation of the unit cell in our DFT code, with starts or steps proposed by the learned potential PET-MAD, and its Berry phases, 2 runs (12 atoms): 55 to 128 s each on 8 vCPUs (AMD EPYC).", "LDA single points in our DFT code, with a search for lower electronic states, 2 runs (168 atoms): 174 to 484 s each on 16 vCPUs (AMD EPYC).", "HSE06 relaxation of the unit cell in our DFT code, with starts or steps proposed by the learned potential PET-MAD, 2 runs (12 atoms): 63 to 91 s each on 8 vCPUs (AMD EPYC, Intel Xeon).", "HSE06 single points in our DFT code, with a search for lower electronic states, 2 runs (168 atoms): 5,855 to 10,287 s each on 16 vCPUs (AMD EPYC)."]}